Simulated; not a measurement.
{"formula": "BaSr4Zn5", "space_group": "P4/mmm", "property": "electric field gradients and quadrupole couplings", "method": {"name": "r²SCAN", "program": "dft", "known_error": "In our tests on 74 crystals, 83 quadrupole couplings of various elements lay typically 10% from the measured ones, and within 25% four times in five, though small ones can be far off."}, "caution": "Some of these results are doubtful; see the notes after them.", "structure": {"cell": {"a": 3.932, "c": 19.535}, "sites": [["Ba", "1a", 0, 0, 0], ["Sr", "2g", 0, 0, 0.2049], ["Sr", "2g", 0, 0, 0.4014], ["Zn", "1d", 0.5, 0.5, 0.5], ["Zn", "2h", 0.5, 0.5, 0.1094], ["Zn", "2h", 0.5, 0.5, 0.3029]], "relaxed_in": "r²SCAN", "starting_structure": "a calculated one from the Alexandria database"}, "values": {"sites": null}, "ground_state": {"method": "r²SCAN", "program": "dft", "energy_above_hull_meV_per_atom": 40, "magnetic_order": "none"}, "notes_on_the_results": {"notes": ["The gradients are for atoms at rest. Vzz is the tensor's principal value of largest size, in 10²¹ V/m², and η its asymmetry. C_Q is the size of eQVzz/h, for ⁶⁷Zn, which has spin 5/2 and Q = +122 mb (Stone, IAEA, INDC(NDS)-0833, 2021). A site's number counts its element's sites in the structure's order. None is given as a value, since a gradient at Zn didn't settle.", "At Zn1, Vzz = +0.24 along c and η = 0, so ⁶⁷Zn has C_Q = 0.699 MHz and its highest NQR line at 0.210 MHz. A coarser mesh of k-points changes it by 15%.", "The gradient at Zn2 didn't settle, since its Vzz of about +0.01 changes by 0.06 on a coarser mesh of k-points.", "The gradient at Zn3 didn't settle, since its Vzz of about −0.12 changes by 0.06 on a coarser mesh of k-points.", "Vzz at other sites: Ba −3.87, Sr1 +0.81, Sr2 +0.73.", "At another element's site that isn't called unsure, a coarser mesh of k-points may change the gradient by up to a quarter, or by 0.04 × 10²¹ V/m² where it is small."]}, "run_times": {"this_property": ["r²SCAN single point with electric field gradients, 2 runs (10 atoms): 9 s (676 k-points) and 16 s (1,350 k-points) on 16 vCPUs (AMD EPYC)."]}}